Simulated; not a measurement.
{"formula": "BaIn4", "space_group": "I4/mmm", "property": "shifts of the vibrations at Γ with pressure", "method": {"name": "harmonic modes at Γ, from force constants by perturbation theory in r²SCAN, in cells with 2% less and more volume, with the shape and atoms relaxed", "program": "The DFT code, with our own scripts for the modes and their slopes", "known_error": "In our only test on a metal, Sb, the slope was nearly twice the measured one, while in 14 insulators without moments, half of 62 measured slopes, all under 10 cm⁻¹ per GPa, were met within 0.4."}, "notes": ["A Grüneisen parameter is −d ln ν/d ln V, and a slope is that times the frequency over the bulk modulus, both at zero pressure and 0 K.", "A line whose frequency is imaginary or zero is given no shift.", "In our tests, two codes' Grüneisen parameters differed by up to 0.15 for lines above 170 cm⁻¹, and mostly by up to 0.4 for those from 90 to 150, and none under 90 was compared. For a line near 90 cm⁻¹ that pressure softens fast, they were −5.9 and −4.4.", "In our tests on 20 non-magnetic metals in r²SCAN, 1.5 times the k-points along each axis changed the highest line's Grüneisen parameter by 3% or less in 18, and by 10 and 14% in the other two.", "A negative frequency is an imaginary one.", "The k-points can move a metal's low modes far: in our tests a denser mesh raised one by half in one metal, and made a large imaginary one real in another."], "caution": "Some of these results are doubtful; see the notes after them.", "structure": {"cell": {"a": 5.006, "c": 12.103}, "sites": [["Ba", "2a", 0, 0, 0], ["In", "4d", 0, 0.5, 0.25], ["In", "4e", 0, 0, 0.3828]], "relaxed_in": "r²SCAN", "starting_structure": "a calculated one from the Materials Project"}, "values": {"highest_mode_slope_cm-1_per_GPa": 8.4, "highest_mode_gruneisen_parameter": 2.0, "least_gruneisen_parameter_of_modes_from_50_cm-1": 1.2, "modes": [{"frequency_cm-1": -1, "symmetry": "Eg", "allowed_in": "Raman", "gruneisen_parameter": null, "slope_cm-1_per_GPa": null, "kinetic_energy_and_motion": "In 100%"}, {"frequency_cm-1": 63, "symmetry": "A2u", "allowed_in": "infrared", "gruneisen_parameter": 2.5, "slope_cm-1_per_GPa": 3.9, "kinetic_energy_and_motion": "Ba 74%, In 26%"}, {"frequency_cm-1": 70, "symmetry": "Eu", "allowed_in": "infrared", "gruneisen_parameter": 2.5, "slope_cm-1_per_GPa": 4.3, "kinetic_energy_and_motion": "Ba 76%, In 24%"}, {"frequency_cm-1": 92, "symmetry": "B1g", "allowed_in": "Raman", "gruneisen_parameter": 1.2, "slope_cm-1_per_GPa": 2.8, "kinetic_energy_and_motion": "In 100%"}, {"frequency_cm-1": 117, "symmetry": "Eu", "allowed_in": "infrared", "gruneisen_parameter": 1.7, "slope_cm-1_per_GPa": 5.0, "kinetic_energy_and_motion": "In 99%"}, {"frequency_cm-1": 132, "symmetry": "A2u", "allowed_in": "infrared", "gruneisen_parameter": 1.5, "slope_cm-1_per_GPa": 5.0, "kinetic_energy_and_motion": "In 97%"}, {"frequency_cm-1": 132, "symmetry": "Eg", "allowed_in": "Raman", "gruneisen_parameter": 1.9, "slope_cm-1_per_GPa": 6.2, "kinetic_energy_and_motion": "In 100%"}, {"frequency_cm-1": 163, "symmetry": "A1g", "allowed_in": "Raman", "gruneisen_parameter": 2.0, "slope_cm-1_per_GPa": 8.4, "kinetic_energy_and_motion": "In 100%"}], "bulk_modulus_GPa": 40, "percent_change_of_axes_for_1_percent_of_volume": {"a": 0.38, "c": 0.24}}, "ground_state": {"method": "r²SCAN", "program": "dft", "energy_above_hull_meV_per_atom": 0, "magnetic_order": "none"}, "notes_on_the_results": {"notes": ["In frozen waves, with the same functional and other k-points, the mode nearest to the one at 1i cm⁻¹ lies at 10, so that frequency is doubtful.", "If it's really a metal, free electrons largely hide the infrared lines.", "The lowest frequency is too near zero to tell whether the crystal would distort, since for such a vibration a real one under 20 cm⁻¹ can't be told from an imaginary one.", "In its harmonic spectrum, by frozen waves, a mode at Γ or on the zone's boundary is too soft, beside the calculation's noise, to be sure of its frequency or that it's real.", "The remaining notes are on the crystal's structure and ground state.", "Learned potentials relaxed some other structures of this formula and put them higher, and DFT didn't calculate them, so one may still be lower."]}, "run_times": {"this_property": ["r²SCAN relaxation in a fixed cell, 7 runs (5 atoms, 576 k-points, 2 steps): 13 to 16 s each on 4 vCPUs (AMD EPYC), summing to 1.7 min.", "r²SCAN DFPT Γ-point phonons with their ground state, 3 runs (5 atoms, 576 k-points): 1.8 to 2.1 min each on 16 vCPUs (AMD EPYC), summing to 5.8 min.", "Together these used 1.7 vCPU-hours."]}}